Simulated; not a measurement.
{"formula": "NaTl2SbO6", "space_group": "R3", "property": "electric field gradients and quadrupole couplings", "method": {"name": "r²SCAN", "program": "dft", "known_error": "In our tests on 74 crystals, 83 quadrupole couplings of various elements lay typically 10% from the measured ones, and within 25% four times in five, though small ones can be far off."}, "notes": ["The gradients are for atoms at rest. Vzz is the tensor's principal value of largest size. A coupling is the size of eQVzz/h, for the isotope's tabulated quadrupole moment Q (Stone, IAEA, INDC(NDS)-0833, 2021). A site's number counts its element's sites in the structure's order.", "Spin–orbit coupling is left out, which can move the gradients at and beside Tl and Sb. In our tests it moved some heavy elements' by next to nothing, and Bi's in Bi₂Se₃ by over half.", "We haven't compared a gradient at Tl1 and Tl2 with measurement, so the known error doesn't cover it."], "caution": "Some of these results are doubtful; see the notes after them.", "values": {"sites": {"Na": {"Vzz_1e21_V_per_m2": 0.36, "asymmetry": 0.0, "isotope": "23Na", "quadrupole_coupling_size_MHz": 0.906, "highest_NQR_line_MHz": 0.453}, "Tl1": {"Vzz_1e21_V_per_m2": 30.9, "asymmetry": 0.0}, "Tl2": {"Vzz_1e21_V_per_m2": 10.3, "asymmetry": 0.0}, "Sb": {"Vzz_1e21_V_per_m2": 0.76, "asymmetry": 0.0, "Vzz_axis": "along c", "isotope": "121Sb", "quadrupole_coupling_size_MHz": 9.96, "highest_NQR_line_MHz": 2.99}, "O1": {"Vzz_1e21_V_per_m2": -7.82, "asymmetry": 0.49, "isotope": "17O", "quadrupole_coupling_size_MHz": 4.84, "highest_NQR_line_MHz": 1.39}, "O2": {"Vzz_1e21_V_per_m2": -8.79, "asymmetry": 0.96, "isotope": "17O", "quadrupole_coupling_size_MHz": 5.44, "highest_NQR_line_MHz": 1.45}}}, "structure": {"cell": {"a": 5.602, "c": 14.745}, "sites": [["Na", "3a", 0, 0, 0], ["Tl", "3a", 0, 0, 0.2197], ["Tl", "3a", 0, 0, 0.7241], ["Sb", "3a", 0, 0, 0.5106], ["O", "9b", 0.0041, 0.7265, 0.5979], ["O", "9b", 0.0451, 0.346, 0.1084]], "relaxed_in": "r²SCAN", "starting_structure": "a calculated one from the Alexandria database"}, "ground_state": {"method": "r²SCAN", "program": "dft", "energy_above_hull_meV_per_atom": 27, "magnetic_order": "none"}, "notes_on_the_results": {"notes": ["By Löwdin's projections, Sb's p orbital along the axis of Vzz holds 0.59 electrons, and the two across it 0.59 each on average. These counts move charge from anions to cations, so they compare only between sites with like neighbours, and to about 0.03 electron. In our tests an imbalance of under 0.2 electron followed the gradient poorly.", "Where the asymmetry is near 1, Vzz's sign and axis say little.", "The remaining notes are on the crystal's structure and ground state.", "At its size, the gap in r²SCAN is typically 20 to 40% too narrow, by our tests, and can be under half the real one."]}, "run_times": {"this_property": ["r²SCAN single point with electric field gradients (10 atoms, 7×7×7 k-mesh): 32 s on 4 vCPUs (Intel Xeon).", "r²SCAN single point (10 atoms, 7×7×7 k-mesh): 35 s on 4 vCPUs (Intel Xeon).", "Together these used 4.5 vCPU-minutes."]}}